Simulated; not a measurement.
{"formula": "PbFeBr5", "space_group": "C2/c", "property": "refractive index and optical absorption", "method": {"name": "r²SCAN+U+rVV10 by independent particles, moved to HSE06's gap, without excitons, local fields, phonons or spin–orbit coupling", "program": "dft", "known_error": "We have no test on magnets, and in our tests on 54 other crystals with direct gaps over 1.2 eV, it missed the refractive index measured below the gap by 3% on average."}, "notes": ["In a magnet one shift for all transitions is crude, and those within an ion's own shell, which colour many such crystals, are missing. If p, d or f levels of Pb form a band edge, spin–orbit coupling mixes them, which can brighten a weak or forbidden transition, though not one that parity forbids, and can shrink the spread between polarisations.", "Spin–orbit coupling, which is left out, narrows the band gap by an estimated 0.10 eV, and may move the onsets by as much.", "The onsets share the error of HSE06's gap. In our tests on 44 magnetic insulators of 3d metals, HSE06 missed the measured gap, mostly an edge of absorption, by 0.7 eV on average, and was usually too wide.", "Coordinates of k are in the reciprocal axes of the conventional cell.", "The remaining notes are on the crystal's structure and ground state.", "In our tests on five chlorides and bromides, the gap in r²SCAN with a U was up to 1.5 eV too narrow.", "r²SCAN+U+rVV10 can choose the wrong magnetic order, or give one to a crystal that really has none."], "values": {"refractive_index_at_long_wavelengths": 2.09, "electronic_permittivity": 4.38, "refractive_index_at_589_nm": 2.29, "refractive_index_at_589_nm_by_polarisation": {"at 12° from a": 2.23, "along b": 2.29, "at 18° from c": 2.37}, "birefringence_at_long_wavelengths": 0.12, "birefringence_at_589_nm": 0.14, "abbe_number": null, "onset_of_direct_absorption_at_1_per_μm_eV": 1.77, "onset_above_band_gap_eV": 0.07, "onset_of_direct_absorption_at_10_per_μm_eV": 2.42, "direct_absorption_at_589_nm_per_μm": 3.8, "efficiency_of_an_ideal_solar_cell_0.5_μm_thick_by_direct_absorption_percent": 26.3}, "structure": {"cell": {"a": 10.915, "b": 9.904, "c": 10.965, "beta": 119.25}, "sites": [["Pb", "4a", 0, 0, 0], ["Fe", "4e", 0, 0.4233, 0.25], ["Br", "4e", 0, 0.9048, 0.25], ["Br", "8f", 0.0348, 0.2995, 0.4483], ["Br", "8f", 0.1915, 0.4275, 0.8245]], "relaxed_in": "r²SCAN+U+rVV10 (U = 2.5 eV on Fe)", "starting_structure": "a calculated one from the Alexandria database"}, "ground_state": {"method": "r²SCAN+U+rVV10", "program": "dft", "energy_above_hull_meV_per_atom": 104, "magnetic_order": "antiferromagnetic"}, "notes_on_the_results": {"notes": ["Every transition is moved up by 0.54 eV, which makes the least direct gap 1.73 eV, as in HSE06. The band gap in HSE06 is 1.70 eV, and without phonons nothing is absorbed between the two.", "The transition across r²SCAN+U+rVV10's least direct gap, at a point near k = (0, 0.58, 0), is weak: its Kane energy 2|p|²/m is 0.05 eV, as a mean over polarisations. The first transition at that point whose mean Kane energy is 1 eV or more lies 2.27 eV higher.", "Some polarisation reaches 1 per μm at 1.74 eV, and at 2.12 eV all of them do, a spread of 0.38 eV. The first polarisation lies at 46° from c and the last along b, 90° apart.", "Up to 9 eV, the mean ε₂, smoothed by 0.1 eV, has peaks of 1.7 at 2.5 eV, 3.1 at 3.2 eV, 3.2 at 4.2 eV and 5.2 at 6.1 eV.", "Light of 589 nm lies above the direct gap, so the index there is the real part of a complex one, which we haven't tested and which can change fast with the wavelength. The mean index doesn't rise from 656 nm to 486, where it is 2.37 and 2.23, so it has no Abbe number.", "Sunlight (AM1.5G) offers 22.3 mA/cm² above the band gap of 1.70 eV, of which a film 500 nm thick on a mirror, with no reflection at its front, absorbs 20.4. With only the radiative loss of a perfect absorber with that gap, a film's efficiency would be 26.3%."]}, "run_times": {"this_property": ["HSE06 single point with band energies (14 atoms, 18 k-points, bands at 7 k-points, spin-polarised): 75 s on 16 vCPUs (Intel Xeon).", "r²SCAN+U+rVV10 single point with independent-particle optics (14 atoms, 98 k-points, 163 bands, k·p interpolation between the k-points, spin-polarised): 6.7 min on 16 vCPUs (Intel Xeon).", "r²SCAN+U+rVV10 single point with independent-particle optics (14 atoms, 98 k-points, 1 k-point for the optics, 35 empty bands, spin-polarised): 2.1 min on 16 vCPUs (Intel Xeon).", "Together these used 2.7 vCPU-hours."]}}